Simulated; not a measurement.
{"film": "MoSi2", "face": "tetragonal MoSi₂(110)", "precursor": "Mo((CH3)3CN)2(N(CH3)2)2", "co_reactants": ["SiH4", "H2"], "about": "A calculated cycle of thermal atomic layer deposition (ALD), in growth on one face of the film itself, so it says nothing of nucleation on another material. Its values are calculated, and use a measurement only where they say so. The precursor and the process may never have been tried, and volatility wasn't calculated. * marks an adsorbed species, (g) a gas and (s) a solid. Formulas show which atoms are joined, and no multiple bonds.", "caveat": "In rev-vdW-DF2's tests of this slab with Cl, CO and an adatom, a finer k-mesh than the energies' moved an energy of adsorption by up to 0.005 eV (0.2%), a wider cell (where the site was the same) by 0.007 eV (0.3%), and more held layers by 0.04 eV (2.1%), where the percentages are of those energies' mean size. The film is taken to be this form of the crystal, though it may grow in another, or be amorphous.", "series": ["Thermal ALD on tetragonal MoSi₂(110) with SiH4 and then H2, in which the metal's precursor changes", "Thermal ALD on tetragonal MoSi₂(110) from Mo((CH3)3CN)2(N(CH3)2)2, in which the co-reactant changes", "Thermal ALD from Mo((CH3)3CN)2(N(CH3)2)2 and SiH4 and then H2, in which the film or its face changes"], "conditions": "Mo((CH3)3CN)2(N(CH3)2)2 at 10 Pa for 2 s, then SiH4 at 100 Pa for 10 s, then H2 at 100 Pa for 10 s, each followed by 5 s in vacuum.", "method": {"slab": "The slab was cut from the crystal at rev-vdW-DF2's lattice (a = 3.215, c = 7.867 Å), and is 6.8 Å thick, with its lowest 50% of atoms held and Mo and Si outermost. In rev-vdW-DF2 its surface energy is 8% above that of the lowest face that was tried, (112), at chemical potentials midway between those of the film's equilibria with its two neighbouring solids.", "dft": "Plane-wave PAW DFT in our DFT code. Each adsorbed fragment and each step was calculated alone on a slab about 11 to 14 Å wide. Learned potentials proposed poses and paths, and rev-vdW-DF2 gave the structures and the adsorbates' harmonic vibrations. r²SCAN+rVV10, optB88-vdW and RPBE are single points on those. optB88-vdW is close kin to rev-vdW-DF2, so their agreement shows little. RPBE has no dispersion, and can leave a molecule unbound on those structures, which acts as a false barrier to its landing, so its kinetics means little for bulky precursors.", "network": "The steps were listed by rule: the loss of each ligand, the scissions of small fragments, chosen transfers of H and of ligands, and the ways to volatile products. A step outside that list may be faster. A metal complex or silane that any of our cycles doses is taken only in the pose in which it lands, even where a step makes it on the face. Some have a form that is lower by 0.2 to about 2 eV, so such a step can be far too slow. A larger ligand breaks down only by the one or two routes that a rough search with the learned potential PET-MAD found easiest, and takes H in one order. That choice matters: for one Ru precursor, adding other cycles' carbon fragments cut the growth 7 to 600 times, and the precursor's own deposition thousands of times.", "rates": "Harmonic transition-state theory, on the adsorbates' own modes less a saddle's lowest, with those under 50 cm⁻¹ raised to that, and ideal gases with their full entropy. There's no tunnelling, and equivalent paths count once. Diffusion and a molecule's landing in its adsorbed state are assumed to have no barrier. An atom joins or leaves a solid, with no barrier, as a bare adatom. On a flat face a lone one usually lies well above the solid, so the last ligand may leave more easily at a real step or island. A metal atom can also do so with one of the face's O, as at a kink, and in a further run with one halogen. Either can give etching, which may or may not be real. Where DFT's layers of a compound film's own elements, or of Al or Zn, gather into islands, atoms also pass straight between those and the solids, which can speed etching as well as growth, though a step's values are a lone adatom's. Other atoms first have to leave theirs.", "simulation": "Our own mean-field rate equations, with 15 sites a nm² and nothing fitted to measurements, ran from the clean face for up to 100 cycles. Residues can go on building up for thousands, so even a growth that isn't marked as still changing may later fall, or stop. By-products never return, one with a metal, Si or B but no C or H leaves no faster than its vapour pressure in that functional allows (where it isn't also a reactant, and the calculated solids and 100 Pa of O2 can make it up; RPBE's is often many powers of ten above the others', and can give false etching), and the face keeps its structure. In a cycle, residues stay on top and block the face, and a solid that their chemical potentials favour is only noted. The precursor was also run by itself, on the steps that all its cycles on this face share, and once more with its metal's carbides, nitrides, oxides and phosphides free to grow and one atomic layer of the film within reach. Any carbon of its own can also become graphite, with no barrier, in a third such run, and in no other. In those three its own O, and its N except on a nitride, are crowded as its other fragments are. No other solid has a surface of its own, so the model can miss the growth of an oxide that ends a real window. The cycles ended sooner only where they repeated exactly, or were very slow to integrate. Any others are marked as still changing if their deposit varied by over 5% plus 0.005 atoms a nm² in the last 30, unless they swing. A swing's mean can depend on the time steps. The metal and each calculated compound of the film's two elements can grow, with no barrier to nucleation or to mixing, though a bare metal atom reaches a compound only through its pure solid, and one atomic layer of the earlier film can react in each cycle, or in the whole of a reactant's run by itself. Many windows rest on that depth. Si or B that nothing takes up stays adsorbed, so its dose limits itself by assumption. Bare foreign adatoms that are under 1e-20 a site name no solid, unless the face also holds islands of them, or bare carbon chains.", "crowding": "A fragment's binding weakens as in DFT's layers of it, or of one with the same two or more atoms other than H, and steeply beyond the densest, which a small cell can make too sharp for a large ligand. Any other, and NH3, is raised by the layer's spreading pressure times its van der Waals footprint, and if it's volatile by at most its binding. Any attraction in DFT's layers is left out, unless single atoms gather into islands. A gas with a calculated vapour pressure counts as volatile above 1e-4 Pa, a sharp switch that can itself start or stop the growth. Only this cycle's own layers lend their curves, so another cycle on this face may crowd the same fragment differently. A molecule that may lie on top of the layer takes almost no room, so one that evaporates slowly can pile up past a layer. A metal complex's saddle is raised as its reactants are, and any other by the mean of its two sides. There are no hydrogen bonds between unlike species, so NH3 and H2O are hindered too much. In 5678 of our rev-vdW-DF2 calculations of a fragment or a saddle in a layer of another, made after this rule was chosen, the mean rise was 0.52 eV, and 0.80 eV by this rule, whose mean error was 0.50 eV (77% of the rises' mean size). 40% of those layers were of O, CO, Cl or F, and 75% on pure metals. A full layer can jam, since a step's products need their whole size in it, which can give a false lack of growth. Growth can be very sensitive to those sizes: making one residue 7% smaller cut one cycle's a hundredfold, and giving fragments that differ only in H their own sizes, in place of one, moved some onsets by over 200 K, in several functionals alike. The model also assumes that H crowds only H, that bare metal atoms crowd only each other, that a co-reactant's own O, N, halogen, Si, B, Al or Zn species crowd only each other (but for O beside a halide or oxide precursor), and that all the rest crowd each other. In DFT's layers those groups do crowd each other. The assumption stands in for a real layer's defects and for reactions on top of it, so the groups' amounts can add up to more than a real face holds. One further run has a single group. Where a layer was calculated in two cells, and its lone fragment binds more strongly in the wider one than in the narrower, that gain is left out, as is any smaller repulsion."}, "checks_against_measurements": ["This model missed our pass mark against published processes (70% of each outcome right, and temperatures within 50 K, better than guessing their median and 75% in order). So did an earlier version, whose cases guided its changes. It ran at its own doses, on flat faces, and is fitted to no case, but wasn't built blind to any. Growth counted, self-limited or not, at any temperature that the paper tried, unless one foreign solid stayed favoured. The figures are rev-vdW-DF2's. Its new cases are too few for a pass. Of 6 processes that grew the metal, it grew it in 3, but all of those are just old cases with one more dose. In 6 that grew an oxide or a nitride, it grew no metal, but nothing else either. For 7 precursors, its temperatures of decomposition were a mean 219 K from the published ones (42% of the absolute temperature; +162 K with its sign), or 120 K (23%; +40 K) if their carbon can become graphite, against 85 K for guessing their median. Many of the published ones are only upper bounds, and one is disputed. On the old cases, which are no test of the changes, it grew the metal in 19 of the 24 that did (RPBE in 4, and rev-vdW-DF2 in 2 if every adsorbate crowds every other), and wrongly in 3 of the 11 that didn't. It was off by 78 K (16%; +58 K) in 18 lowest reported temperatures of growth, against 47 K for guessing, and by 267 K (50%; +255 K) in 8 of decomposition, or 126 K (24%; +37 K) with graphite, against 86 K. Temperatures outside 50 to 650 °C count as those ends, and without graphite 9 of the 15 precursors didn't decompose below 650 °C. Most of the processes that grew the metal burn the ligands of Ru, Rh or Ir, and none confirms the model's growth from a chloride, or of a silicide or an aluminide.", "The model also missed our pass mark on published processes for Co, Cu, Ni, Pt, W and four nitrides, with no silicide or aluminide among them. They were listed beforehand, but the model was then changed after runs on closely related cycles, and a few weren't calculated. In rev-vdW-DF2 it grew the metal in 13 of 15 that did (7 if every adsorbate crowds every other, and 4 in RPBE), though two of those were only a Cu precursor's own decomposition. The count stayed at 13 until more of nitrogen's steps were added, which made it 14, but that came after these results had been seen, so the gain is no test. It grew the metal in just 2 of 12 more that had been set aside as poorer tests. It grew a conducting nitride in 2 of 10 that did, and only from 450 °C. Of 28 that gave an oxide, another nitride or nothing, it wrongly grew the conductor in 11 (4 with that crowding), and nothing in 14. With O₂ or O₃ as the only co-reactant, all 12 processes of Co, Cu, Ni and W really gave oxides, but it gave the metal in 7. It was off by a mean 122 K (23% of the absolute temperature; +89 K with its sign) in 11 lowest reported temperatures of growth, most of all on the nitrides, against 79 K for guessing their median. In 11 temperatures of decomposition, many only bounds and none on Cu or Ni, it was off by 264 K (51%; +264 K), or 135 K (26%; +84 K) with graphite, against 66 K. Those figures count as 650 °C the 2 that didn't grow below that, and the 7 that didn't decompose (1 with graphite).", "Against the tabulated enthalpies of 26 whole reactions of 12 precursors (halides, carbonyls and RuO₄), for each molecule of precursor, the mean absolute error was 1.57 eV (47% of the mean size) in rev-vdW-DF2, 1.59 (47%) in r²SCAN+rVV10, 1.94 (57%) in optB88-vdW and 1.76 (52%) in RPBE. Every one was too far uphill in every method, so the methods' spread doesn't show this error. VASP repeated three of them in all but RPBE, and was a further 0.05 to 0.36 eV uphill (2% to 13% of the error). In rev-vdW-DF2, 93 differences between them of over 0.3 eV (5.1 on average) were 15% off, and 95% had the right sign. So rev-vdW-DF2 missed our pass mark (0.5 eV and 15%). For 3 that burn two precursors' ligands, the mean absolute error was 5.53 eV (8.9% of the mean size) in rev-vdW-DF2, 4.46 (7.1%) in r²SCAN+rVV10, 5.67 (9.1%) in optB88-vdW and 4.88 (7.8%) in RPBE. So rev-vdW-DF2 missed our pass mark (the same).", "Against 15 barriers of small molecules on Ru, Rh, Ir and NiAl, derived from measurements (three are those of functionals that match molecular beams, one of them RPBE), the mean absolute error was 0.41 eV (46% of the mean size) in rev-vdW-DF2, 0.50 (55%) in r²SCAN+rVV10, 0.35 (39%) in optB88-vdW and 0.16 (18%) in RPBE. On average rev-vdW-DF2 put the 7 from the gas 0.56 eV (77%) too low, the 5 splittings on the surface 0.29 eV (31%) too low and the 3 recombinations 0.28 eV (22%) too high. In rev-vdW-DF2, 29 differences between them of over 0.2 eV (0.87 on average) were 58% off, and 86% had the right sign. So rev-vdW-DF2 missed our pass mark (0.2 eV and 25%, with differences under 50% off and 85% right in sign). RPBE met it. Trends between faces are barely tested. No measured case had a halogen, a precursor or a large ligand, or was on Mo or a silicide.", "Against 9 binding energies of H, O and small molecules on Ru, Rh and Ir, derived from measurements, the mean absolute error was 0.33 eV (29% of the mean size) in rev-vdW-DF2, 0.49 (43%) in r²SCAN+rVV10, 0.33 (29%) in optB88-vdW and 0.29 (25%) in RPBE. In rev-vdW-DF2, all of them were too strong. RPBE's error is mostly that of NH₃ and two alkanes, which it binds too weakly or not at all. In rev-vdW-DF2, 7 differences between them of over 0.2 eV (0.61 on average) were 25% off, and 100% had the right sign. So rev-vdW-DF2 missed our pass mark (0.2 eV and 25%, with differences under 50% off and 85% right in sign). Trends between faces are barely tested. No measured case had a halogen, a precursor or a large ligand, or was on Mo or a compound."], "this_network": {"fragments": 76, "steps": {"with a saddle": 114, "with no saddle on their lowest proposed path": 1, "with an estimated top": 2}, "layers": 17}, "how_steps_are_given": "Each functional's list is the reaction energy and the barrier (electronic, in eV), and log10 of the rate constant per second at 200, 300 and 400 °C. All are for the bare face, and count from reactants that lie apart, so crowding changes them. A rate is the constant times each reactant's coverage, and a landing's is for one site at its dose's pressure. The bonds and the prefactor are rev-vdW-DF2's, and the prefactor goes with the electronic barrier at 300 °C. The lists of fastest steps rank only scissions, chosen transfers and desorption, and not additions or most other reverse steps, which may be faster.", "cycle": {"simulation": "rev-vdW-DF2's at 400 °C", "outcome": "self-limited growth, with solid Si3N4 favoured", "its last cycle's balance for each Mo atom, to two figures, without traces but with side reactions, which an endless supply of gas can make huge": "Mo((CH3)3CN)2(N(CH3)2)2(g) + 2 SiH4(g) → MoSi2(s) + 2 CH3C(CH2)CH3(g) + 0.28 CH3NCH2(g) + 0.16 C2H4(g) + 0.2 C2H2(g) + 1.8 HCN(g) + 7 H2(g) + 0.97 N2(g) + 0.92 CH4(g)", "route": "One closed route along that cycle's net flows, for one unit of MoSi2. Others run beside it, so its net reaction needn't be the balance. On balance this route takes up no H2.", "net": {"reaction": "Mo((CH3)3CN)2(N(CH3)2)2(g) + 2 SiH4(g) → MoSi2(s) + 2 CH3C(CH2)CH3(g) + 2 CH3NCH2(g) + 6 H2(g) + N2(g)", "electronic energy, and free energy at 200, 300 and 400 °C with each gas at 1 bar, in eV": {"rev-vdW-DF2": [2.15, -3.83, -4.9, -5.98], "r²SCAN+rVV10": [2.53, -3.46, -4.52, -5.6], "optB88-vdW": [2.68, -3.31, -4.37, -5.45], "RPBE": [1.22, -4.77, -5.84, -6.92]}, "agreement": "The functionals agree on the sign at 300 °C, where they differ by up to 1.47 eV, or 30% of its mean size.", "by_other_methods": {"about": "Enthalpy at 298 K, partly from measurement. The gases and the solid's free atoms are in each method, in Gaussians, with rev-vdW-DF2's vibrations. The atoms condense by their elements' measured enthalpies of sublimation (CRC Handbook, 2000), and a compound forms from its elements in rev-vdW-DF2. It has no spin–orbit coupling, whose lowering of a heavy atom would put deposition further downhill. No rate or simulation uses it. Against the tabulated enthalpies of 12 reductions of gaseous halides and oxides by H₂, the mean absolute error was 0.46 eV (20% of the mean size) in ωB97M-V, 0.55 (23%) in ωB97M(2) and 0.35 (15%) in CCSD(T). So ωB97M-V missed our pass mark (0.5 eV and 15%). On the 26 reactions by which the slabs' methods were checked, the mean absolute error was 0.72 eV (21% of the mean size) in ωB97M-V, 0.85 (25%) in ωB97M(2) and 0.32 (9.4%) in CCSD(T). On the 3 that burn ligands, the mean absolute error was 1.68 eV (2.7% of the mean size) in ωB97M-V, 1.68 (2.7%) in ωB97M(2) and 0.32 (2.1%) in CCSD(T) (on the 1 that gave a value). No scored case had Rh or Ir.", "enthalpy_at_25_°C_eV": {"ωB97M-V": -0.05, "ωB97M(2)": 0.81}}}, "doses": [{"dose": "Mo((CH3)3CN)2(N(CH3)2)2", "sum": "Mo((CH3)3CN)2(N(CH3)2)2(g) + 2 Si* → MoSi2(s) + 2 CH3C(CH2)CH3(g) + 2 CH3NCH2(g) + 2 H2(g) + N2(g)", "steps": [{"step": "Mo((CH3)3CN)2(N(CH3)2)2(g) → Mo((CH3)3CN)2(N(CH3)2)2*", "rev-vdW-DF2": [-3.18, 0.0, 3.7, 3.6, 3.6], "r²SCAN+rVV10": [-3.31, 0.0, 3.7, 3.6, 3.6], "optB88-vdW": [-3.28, 0.0, 3.7, 3.6, 3.6], "RPBE": [0.59, 0.59, -14.2, -13.0, -12.1]}, {"step": "Mo((CH3)3CN)2(N(CH3)2)2* → Mo((CH3)3CN)2(CH3NCH2)(N(CH3)2)* + H*", "rev-vdW-DF2": [0.08, 0.38, 9.9, 10.5, 10.9], "r²SCAN+rVV10": [0.14, 0.42, 9.5, 10.1, 10.6], "optB88-vdW": [0.15, 0.38, 10.0, 10.5, 10.9], "RPBE": [0.18, 0.38, 9.9, 10.5, 10.9], "bonds_at_the_saddle": "C–H 1.83 Å", "log10_prefactor": 13.8}, {"step": "Mo((CH3)3CN)2(CH3NCH2)(N(CH3)2)* → Mo((CH3)3CN)2(N(CH3)2)* + CH3NCH2*", "rev-vdW-DF2": [-1.46, 0.41, 8.7, 9.5, 10.0], "r²SCAN+rVV10": [-1.67, 0.39, 9.0, 9.7, 10.2], "optB88-vdW": [-1.41, 0.37, 9.2, 9.9, 10.4], "RPBE": [-1.66, 0.12, 11.9, 12.1, 12.3], "bonds_at_the_saddle": "Mo–N 3.35 Å", "log10_prefactor": 13.1}, {"step": "Mo((CH3)3CN)2(N(CH3)2)* → Mo((CH3)3CN)2* + N(CH3)2*", "rev-vdW-DF2": [-0.13, 0.42, 9.3, 10.0, 10.6], "r²SCAN+rVV10": [-0.07, 0.54, 8.0, 8.9, 9.6], "optB88-vdW": [-0.1, 0.42, 9.3, 10.0, 10.5], "RPBE": [-0.31, 0.58, 7.6, 8.6, 9.3], "bonds_at_the_saddle": "Mo–N 2.97 Å", "log10_prefactor": 13.7}, {"step": "Mo((CH3)3CN)2* → Mo((CH3)3CN)* + (CH3)3CN*", "rev-vdW-DF2": [0.47, 1.35, -1.0, 1.4, 3.1], "r²SCAN+rVV10": [0.37, 1.41, -1.6, 0.9, 2.7], "optB88-vdW": [0.52, 1.39, -1.4, 1.1, 2.9], "RPBE": [0.62, 1.62, -3.9, -0.9, 1.1], "bonds_at_the_saddle": "Mo–N 2.89 Å", "log10_prefactor": 13.3}, {"step": "Mo((CH3)3CN)* → Mo* + (CH3)3CN*", "rev-vdW-DF2": [-0.18, 0.34, 8.3, 8.9, 9.3], "r²SCAN+rVV10": [-0.2, 0.35, 8.1, 8.8, 9.3], "optB88-vdW": [-0.21, 0.31, 8.6, 9.1, 9.6], "RPBE": [0.03, 0.59, 5.6, 6.7, 7.4], "bonds_at_the_saddle": "Mo–C 3.13 Å", "log10_prefactor": 11.9}, {"step": "(CH3)3CN* → CH3C(CH2)(CH3)N* + H*", "times": "2", "rev-vdW-DF2": [0.5, 1.11, 1.9, 3.7, 5.0], "r²SCAN+rVV10": [0.62, 1.22, 0.7, 2.7, 4.1], "optB88-vdW": [0.52, 1.21, 0.8, 2.8, 4.2], "RPBE": [0.68, 1.27, 0.1, 2.3, 3.7], "bonds_at_the_saddle": "C–H 1.68 Å", "log10_prefactor": 13.4}, {"step": "CH3C(CH2)(CH3)N* → CH3C(CH2)CH3* + N*", "times": "2", "rev-vdW-DF2": [-0.34, 0.54, 7.8, 8.8, 9.5], "r²SCAN+rVV10": [0.49, 8.3, 9.2, 9.9], "optB88-vdW": [-0.31, 0.5, 8.3, 9.2, 9.8], "RPBE": [-0.14, 0.57, 7.6, 8.6, 9.3], "bonds_at_the_saddle": "C–N 2.06 Å", "log10_prefactor": 13.6}, {"step": "CH3C(CH2)CH3* → CH3C(CH2)CH3(g)", "times": "2", "rev-vdW-DF2": [1.16, 1.16, 6.4, 8.5, 10.0], "r²SCAN+rVV10": [1.3, 1.3, 4.9, 7.3, 9.0], "optB88-vdW": [1.09, 1.09, 7.2, 9.2, 10.5], "RPBE": [-0.16, 0.0, 13.0, 13.1, 13.1], "log10_prefactor": 18.7}, {"step": "N(CH3)2* → CH3NCH2* + H*", "rev-vdW-DF2": [-0.34, 0.93, 3.3, 4.8, 5.9], "r²SCAN+rVV10": [-0.47, 0.98, 2.8, 4.4, 5.5], "optB88-vdW": [-0.27, 0.94, 3.2, 4.8, 5.8], "RPBE": [0.01, 1.0, 2.5, 4.1, 5.3], "bonds_at_the_saddle": "C–H 1.66 Å", "log10_prefactor": 13.0}, {"step": "CH3NCH2* → CH3NCH2(g)", "times": "2", "rev-vdW-DF2": [2.15, 2.15, -4.0, -0.1, 2.6], "r²SCAN+rVV10": [2.36, 2.36, -6.2, -2.0, 1.0], "optB88-vdW": [2.09, 2.09, -3.3, 0.4, 3.0], "RPBE": [1.02, 1.02, 8.0, 9.8, 11.0], "log10_prefactor": 18.8}, {"step": "2 H* → H2*", "times": "2", "rev-vdW-DF2": [-0.14, 0.15, 11.0, 11.3, 11.5], "r²SCAN+rVV10": [-0.21, 0.1, 11.5, 11.7, 11.8], "optB88-vdW": [-0.1, 0.22, 10.3, 10.7, 11.0], "RPBE": [-0.2, 0.11, 11.4, 11.6, 11.8], "bonds_at_the_saddle": "H–H 1.38 Å", "log10_prefactor": 12.6}, {"step": "H2* → H2(g)", "times": "2", "rev-vdW-DF2": [0.61, 0.61, 8.6, 9.6, 10.3], "r²SCAN+rVV10": [0.69, 0.69, 7.7, 8.9, 9.7], "optB88-vdW": [0.55, 0.55, 9.3, 10.1, 10.7], "RPBE": [0.38, 0.38, 11.1, 11.6, 12.0], "log10_prefactor": 15.0}, {"step": "2 N* → N2*", "rev-vdW-DF2": [1.72, 2.87, -17.5, -12.2, -8.4], "r²SCAN+rVV10": [2.17, 3.35, -22.7, -16.4, -12.1], "optB88-vdW": [1.77, 2.92, -18.1, -12.6, -8.8], "RPBE": [1.21, 2.75, -16.2, -11.1, -7.5], "bonds_at_the_saddle": "N–N 1.88 Å", "log10_prefactor": 13.1}, {"step": "N2* → N2(g)", "rev-vdW-DF2": [1.01, 1.01, 5.2, 6.9, 8.1], "r²SCAN+rVV10": [1.01, 1.01, 5.2, 6.9, 8.1], "optB88-vdW": [1.0, 1.0, 5.3, 7.0, 8.2], "RPBE": [0.56, 0.56, 9.9, 10.8, 11.4], "log10_prefactor": 15.8}, {"step": "Mo* → Mo(s)", "reaction_energy_eV": {"rev-vdW-DF2": -1.89, "r²SCAN+rVV10": -2.04, "optB88-vdW": -1.8, "RPBE": -1.8}}, {"step": "1/2 Mo(s) + Si* → 1/2 MoSi2(s)", "times": "2", "reaction_energy_eV": {"rev-vdW-DF2": -0.36, "r²SCAN+rVV10": -0.43, "optB88-vdW": -0.25, "RPBE": -0.44}}]}, {"dose": "SiH4", "sum": "2 SiH4(g) → 4 H2(g) + 2 Si*", "steps": [{"step": "SiH4(g) → SiH4*", "times": "2", "rev-vdW-DF2": [-1.29, 0.0, 5.2, 5.1, 5.1], "r²SCAN+rVV10": [-1.41, 0.0, 5.2, 5.1, 5.1], "optB88-vdW": [-1.13, 0.0, 5.2, 5.1, 5.1], "RPBE": [-0.62, 0.0, 5.2, 5.1, 5.1]}, {"step": "SiH4* → SiH3* + H*", "times": "2", "rev-vdW-DF2": [0.03, 0.03, 12.8, 12.9, 12.9], "r²SCAN+rVV10": [0.13, 0.13, 11.9, 12.3, 12.5], "optB88-vdW": [-0.03, 0.02, 12.8, 12.9, 12.9], "RPBE": [0.02, 0.03, 12.7, 12.8, 12.8], "bonds_at_the_saddle": "Si–H 2.40 Å", "log10_prefactor": 13.1}, {"step": "SiH3* → SiH2* + H*", "times": "2", "rev-vdW-DF2": [-0.27, 0.22, 11.5, 11.8, 12.1], "r²SCAN+rVV10": [-0.34, 0.22, 11.4, 11.8, 12.0], "optB88-vdW": [-0.21, 0.26, 11.0, 11.4, 11.7], "RPBE": [-0.18, 0.23, 11.3, 11.7, 12.0], "bonds_at_the_saddle": "Si–H 2.51 Å", "log10_prefactor": 13.7}, {"step": "SiH2* → SiH* + H*", "times": "2", "note": "Its top isn't a converged saddle, but is held where a learned potential's was.", "rev-vdW-DF2": [0.09, 0.1, 12.3, 12.4, 12.5], "r²SCAN+rVV10": [0.13, 0.13, 12.1, 12.3, 12.4], "optB88-vdW": [0.07, 0.11, 12.2, 12.3, 12.5], "RPBE": [0.11, 0.11, 12.2, 12.4, 12.5], "log10_prefactor": 13.3}, {"step": "SiH* → Si* + H*", "times": "2", "rev-vdW-DF2": [-0.04, 0.19, 11.4, 11.7, 11.9], "r²SCAN+rVV10": [0.05, 0.3, 10.2, 10.7, 11.0], "optB88-vdW": [-0.04, 0.2, 11.3, 11.6, 11.8], "RPBE": [0.06, 0.26, 10.6, 11.1, 11.3], "bonds_at_the_saddle": "Si–H 2.08 Å", "log10_prefactor": 13.3}, {"step": "2 H* → H2*", "times": "4", "values": "as above"}, {"step": "H2* → H2(g)", "times": "4", "values": "as above"}]}]}, "competing_reactions": {"fastest_steps_of_each_reactant_and_ligand": {"Mo((CH3)3CN)2(N(CH3)2)2*": [{"step": "Mo((CH3)3CN)2(N(CH3)2)2* → Mo((CH3)3CN)2(CH3NCH2)(N(CH3)2)* + H*", "values": "as above"}, {"step": "Mo((CH3)3CN)2(N(CH3)2)2* → Mo((CH3)3CN)2(N(CH3)2)* + N(CH3)2*", "note": "Its top isn't a converged saddle, but is held where a learned potential's was.", "rev-vdW-DF2": [-1.04, 8.3, 9.3, 10.0], "r²SCAN+rVV10": [-1.06, 0.51, 8.5, 9.4, 10.1], "optB88-vdW": [-0.99, 0.56, 7.9, 9.0, 9.7], "RPBE": [-1.5, 0.29, 10.8, 11.3, 11.8], "log10_prefactor": 13.9}, {"step": "Mo((CH3)3CN)2(N(CH3)2)2* → Mo((CH3)3CN)(N(CH3)2)2* + (CH3)3CN*", "rev-vdW-DF2": [-1.88, 0.5, 7.3, 8.2, 8.8], "r²SCAN+rVV10": [-2.14, 0.45, 7.7, 8.5, 9.1], "optB88-vdW": [-1.78, 0.55, 6.7, 7.7, 8.4], "RPBE": [-2.04, 0.56, 6.6, 7.6, 8.3], "bonds_at_the_saddle": "Mo–N 2.98 Å", "log10_prefactor": 12.5}, {"step": "Mo((CH3)3CN)2(N(CH3)2)2* → Mo((CH3)3CN)2(N(CH3)2)2(g)", "rev-vdW-DF2": [3.18, 3.18, -9.4, -3.6, 0.5], "r²SCAN+rVV10": [3.31, 3.31, -10.8, -4.7, -0.4], "optB88-vdW": [3.28, 3.28, -10.4, -4.4, -0.1], "RPBE": [-0.59, 0.0, 13.0, 13.1, 13.1], "log10_prefactor": 24.4}], "SiH4*": [{"step": "SiH4* → SiH3* + H*", "values": "as above"}, {"step": "SiH4* → SiH4(g)", "rev-vdW-DF2": [1.29, 1.29, 1.9, 4.3, 5.9], "r²SCAN+rVV10": [1.41, 1.41, 0.6, 3.2, 5.0], "optB88-vdW": [1.13, 1.13, 3.5, 5.6, 7.1], "RPBE": [0.62, 0.62, 9.0, 10.2, 10.9], "log10_prefactor": 15.6}], "H2*": [{"step": "H2* → 2 H*", "rev-vdW-DF2": [0.14, 0.29, 10.7, 11.1, 11.4], "r²SCAN+rVV10": [0.21, 0.31, 10.4, 10.9, 11.2], "optB88-vdW": [0.1, 0.32, 10.4, 10.8, 11.2], "RPBE": [0.2, 0.31, 10.5, 10.9, 11.2], "bonds_at_the_saddle": "H–H 1.38 Å", "log10_prefactor": 13.6}, {"step": "H2* → H2(g)", "values": "as above"}], "(CH3)3CN*": [{"step": "(CH3)3CN* → CH3C(CH2)(CH3)N* + H*", "values": "as above"}], "N(CH3)2*": [{"step": "N(CH3)2* → CH3NCH2* + H*", "values": "as above"}]}, "the_precursor_alone": {"about": "One dose and purge of the precursor on the clean face at 400 °C, in rev-vdW-DF2's simulation.", "gases_given_off_less_taken_up_per_nm2": {"H2(g)": 6.5, "CH3C(CH2)CH3(g)": 2.5, "HCN(g)": 2.0, "Mo((CH3)3CN)2(N(CH3)2)2(g)": -1.2, "CH3NCH2(g)": 0.49, "N2(g)": 0.044}, "left_on_each_nm2": {"N*": 2.4, "C*": 0.98, "Si*": 0.9, "C2*": 0.5}, "one_of_its_routes": "3/7 MoSi2(s) + Mo((CH3)3CN)2(N(CH3)2)2(g) → 2/7 Mo5Si3(s) + 2 CH3C(CH2)CH3(g) + 2 CH3NCH2(g) + 2 H2(g) + 2 N*", "steps": [{"step": "Mo((CH3)3CN)2(N(CH3)2)2(g) → Mo((CH3)3CN)2(N(CH3)2)2*", "values": "as above"}, {"step": "Mo((CH3)3CN)2(N(CH3)2)2* → Mo((CH3)3CN)2(CH3NCH2)(N(CH3)2)* + H*", "values": "as above"}, {"step": "Mo((CH3)3CN)2(CH3NCH2)(N(CH3)2)* → Mo((CH3)3CN)2(N(CH3)2)* + CH3NCH2*", "values": "as above"}, {"step": "Mo((CH3)3CN)2(N(CH3)2)* → Mo((CH3)3CN)2* + N(CH3)2*", "values": "as above"}, {"step": "Mo((CH3)3CN)2* → Mo((CH3)3CN)* + (CH3)3CN*", "values": "as above"}, {"step": "Mo((CH3)3CN)* → Mo* + (CH3)3CN*", "values": "as above"}, {"step": "(CH3)3CN* → CH3C(CH2)(CH3)N* + H*", "times": "2", "values": "as above"}, {"step": "CH3C(CH2)(CH3)N* → CH3C(CH2)CH3* + N*", "times": "2", "values": "as above"}, {"step": "CH3C(CH2)CH3* → CH3C(CH2)CH3(g)", "times": "2", "values": "as above"}, {"step": "N(CH3)2* → CH3NCH2* + H*", "values": "as above"}, {"step": "CH3NCH2* → CH3NCH2(g)", "times": "2", "values": "as above"}, {"step": "2 H* → H2*", "times": "2", "values": "as above"}, {"step": "H2* → H2(g)", "times": "2", "values": "as above"}, {"step": "Mo* → Mo(s)", "values": "as above"}, {"step": "5/7 MoSi2(s) → 1/7 Mo5Si3(s) + Si*", "times": "3/5", "reaction_energy_eV": {"rev-vdW-DF2": 0.23, "r²SCAN+rVV10": 0.28, "optB88-vdW": 0.11, "RPBE": 0.3}}, {"step": "5/3 Mo(s) + Si* → 1/3 Mo5Si3(s)", "times": "3/5", "reaction_energy_eV": {"rev-vdW-DF2": -0.68, "r²SCAN+rVV10": -0.79, "optB88-vdW": -0.56, "RPBE": -0.77}}]}, "by_thermodynamics": {"about": "Each reactant's most favourable overall reaction by itself or with the film, whatever its rate, among the calculated solids and this network's gases, by rev-vdW-DF2's free energy at 300 °C.", "Mo((CH3)3CN)2(N(CH3)2)2": {"reaction": "13/6 MoSi2(s) + Mo((CH3)3CN)2(N(CH3)2)2(g) → Si3N4(s) + 19/6 MoC(s) + 4/3 SiC(s) + 15/2 CH4(g)", "electronic energy, and free energy at 200, 300 and 400 °C with each gas at 1 bar, in eV": {"rev-vdW-DF2": [-10.04, -14.23, -14.95, -15.66], "r²SCAN+rVV10": [-10.97, -15.16, -15.88, -16.59], "optB88-vdW": [-10.77, -14.96, -15.68, -16.39], "RPBE": [-8.23, -12.43, -13.14, -13.85]}, "agreement": "The functionals agree on the sign at 300 °C, where they differ by up to 2.74 eV, or 18% of its mean size."}, "SiH4": {"reaction": "SiH4(g) → Si(s) + 2 H2(g)", "electronic energy, and free energy at 200, 300 and 400 °C with each gas at 1 bar, in eV": {"rev-vdW-DF2": [-0.24, -0.74, -0.84, -0.94], "r²SCAN+rVV10": [-0.18, -0.69, -0.78, -0.88], "optB88-vdW": [-0.2, -0.7, -0.8, -0.9], "RPBE": [0.0, -0.51, -0.6, -0.7]}, "agreement": "The functionals agree on the sign at 300 °C, where they differ by up to 0.24 eV, or 32% of its mean size."}, "H2": "none"}, "decomposition_in_the_gas": {"method": "Single points in Gaussian bases in our DFT code, on PBE0-D3(BJ) structures, for the single steps that a search with the learned potential OrbMol-v2 found likeliest. Saddles have transition-state theory's rates, and bonds that break without one a ceiling, from rejoining at every collision. The rates are for 10 Pa of the vapour in 100 Pa of N2, and are forward ones alone, so less is lost where the products rejoin. Surfaces, chains and routes of several steps aren't counted, and can be far faster. Against 5 measured rates of silanes' and aluminium alkyls' eliminations at high pressure, the rates were off by a mean factor of 18.1 in ωB97M-V, 19.8 in PBE0-D3(BJ) and 86.0 in r²SCAN-D4. As free-energy barriers, in ωB97M-V, 8 differences between them of over 0.2 eV (0.68 on average) were 29% off, and 100% had the right sign. So ωB97M-V missed our pass mark (tenfold, with differences under 50% off and 85% right in sign). No transition metal's rate was checked, nor the slowing at low pressure. These rates aren't in the simulation.", "Mo((CH3)3CN)2(N(CH3)2)2": {"fastest_at_400_°C": "Mo((CH3)3CN)2(N(CH3)2)2 → Mo(CH3C(CH3)N)((CH3)3CN)(N(CH3)2)2 + CH3", "log10 of a ceiling on the calculated channels' forward rate per second at 200, 300 and 400 °C": {"ωB97M-V": [-6.4, -2.9, 0.1], "PBE0-D3(BJ)": [-5.2, -2.0, 0.5], "r²SCAN-D4": [-5.2, -1.6, 1.5], "ωB97M(2)": [-6.3, -3.0, -0.6]}}, "SiH4": {"fastest_at_400_°C": "SiH4 → SiH2 + H2", "doubts": ["This molecule is one of the check's. At 837 °C and high pressure, ωB97M-V's rate for single molecules is 7.4 times too slow."], "log10 of the calculated channels' forward rate per second at 200, 300 and 400 °C": {"ωB97M-V": [-13.9, -9.4, -6.3], "PBE0-D3(BJ)": [-14.8, -10.2, -6.9], "r²SCAN-D4": [-15.2, -10.5, -7.2], "ωB97M(2)": [-14.9, -10.2, -7.0], "CCSD(T)": [-14.4, -9.8, -6.7]}}, "H2": {"fastest_at_400_°C": "H2 → 2 H", "log10 of a ceiling on the calculated channels' forward rate per second at 200, 300 and 400 °C": {"ωB97M-V": [-39.8, -31.6, -25.8], "PBE0-D3(BJ)": [-38.0, -30.1, -24.5], "r²SCAN-D4": [-39.4, -31.3, -25.6], "ωB97M(2)": [-39.8, -31.6, -25.8], "CCSD(T)": [-40.2, -31.9, -26.1]}}}}, "simulated_growth": {"about": "Simulated every 25 °C. Growth is the metal's atoms a nm² in the last cycle, and counts from 0.15. It's unlimited, as in chemical vapour deposition, if it's over 30 or if a dose of the precursor by itself still deposits over a quarter as much after 200 to 1,900 s of it, on the shared steps, which lack any traps or routes that this cycle's add. That deposit may then still be changing, by tenfold or more. What one reactant deposits otherwise is named at about that share, and etching is a net loss of the metal. Such rates assume an endless supply of gas. Self-limited growth needn't be saturated, since the cycle may clear the residues that stop a reactant by itself. A window is where growth is self-limited, the metal's share of the deposit is within 9 at.% of the film's, the precursor doesn't go on depositing with its residues, and no foreign solid is named. One is named only if it's favoured at the end of every dose (in unlimited growth, of the precursor's), among the elements and the incomplete set of compounds, nearly all binary, that were calculated. The face also has to hold over one atom a nm² of each of its foreign elements, even if only in whole ligands, so a solid may be favoured within a window too. Of several, the one that gains most for each of its atoms is named, though another may be more stable. All four functionals put every checked deposition from a halide, a carbonyl or RuO4 too far uphill, by about half of its enthalpy's mean size, so a lack of growth, or etching, may be false even where they agree.", "doubt": "Any metal from the precursor by itself grows at this compound face's rates, though it would soon cover the face, so such growth may be false. The precursor's carbon has no sink in the model's main runs, so any that stays shuts the face, and limits the growth by assumption. A lack of deposition by the precursor alone, or a window's upper end, is therefore no sign that it's stable. In the other limit, if its carbon can also become graphite with no barrier, which may be too easy, the precursor alone first goes on depositing at 400 °C in rev-vdW-DF2. Only bare C atoms and chains become graphite, so any other fragments can jam the face, and delay that by over 100 K. Near or below the simulated amounts of N*, DFT's layers rebuild the face or react, so their saturation is unsure, and a real face may go on reacting.", "rev-vdW-DF2": {"outcomes": {"50 to 350 °C": "no growth of MoSi2, with solid Si3N4 favoured", "375 to 500 °C": "self-limited growth, with solid Si3N4 favoured", "525 to 650 °C": "self-limited growth, with solid SiC favoured"}, "°C": [100, 150, 200, 250, 300, 350, 400], "Mo in a cycle": [0.0086, 0.0075, 0, 0, 0.015, 0.11, 0.35], "Si in a cycle": [0.017, 0.015, 0.0079, 0, 0.031, 0.22, 0.7], "Mo from the precursor alone, with no sink for its carbon": [0, 0.022, 0, 0.005, 0, 0.01, 0.025], "Mo from the precursor alone, if its residues can form solids, and its carbon graphite, with no barrier": [0, 0.018, 0.015, 0.027, 0.0063, 0.028, 0.25], "still_changing_in_the_last_cycle": "125 to 150 °C", "C left in broken ligands by its first dose": [5.0, 4.9, 5.1, 4.6, 2.4, 1.8, 2.0], "at_350_°C_where_the_cycles_give_no_growth": {"left_on_each_nm2": {"Si*": 15, "N*": 4.6}, "most_limiting_step": "2 N* → N2*, in the dose and purge of SiH4. Its barrier on the bare face is 2.87 eV. Made ten times faster both ways, it raises the growth a few cycles later from 0.11 to 0.4, the most of 30 tried that pile up no residue. Over the last 20 of 200 more cycles the mean growth is 0.4 with that haste, and 0.11 without."}}, "r²SCAN+rVV10": {"outcomes": {"50 to 600 °C": "no growth of MoSi2, with solid Si3N4 favoured", "625 to 650 °C": "self-limited growth, with solid Si3N4 favoured"}, "°C": [100, 150, 200, 250, 300, 350, 400], "Mo in a cycle": [0, 0.0072, 0, 0, 0, 0, 0.0062], "Si in a cycle": [0, 0.014, 0.0073, 0.0057, 0, 0, 0.013], "Mo from the precursor alone, with no sink for its carbon": [0, 0.0087, 0, 0, 0, 0, 0], "Mo from the precursor alone, if its residues can form solids, and its carbon graphite, with no barrier": [0, 0.0098, 0, 0, 0.0085, 0.005, 0.0052], "still_changing_in_the_last_cycle": "150 °C", "C left in broken ligands by its first dose": [4.7, 4.5, 4.3, 5.1, 4.3, 2.1, 1.7], "at_400_°C_where_the_cycles_give_no_growth": {"left_on_each_nm2": {"Si*": 16, "N*": 5.1}, "most_limiting_step": "2 N* → N2*, in the dose and purge of SiH4. Its barrier on the bare face is 3.35 eV. Made ten times faster both ways, it raises the growth a few cycles later from 0.0062 to 0.015, the most of 30 tried that pile up no residue. Over the last 20 of 200 more cycles the mean growth is 0.026 with that haste, and 0.006 without."}}, "optB88-vdW": {"outcomes": {"50 to 375 °C": "no growth of MoSi2, with solid Si3N4 favoured", "400 to 550 °C": "self-limited growth, with solid Si3N4 favoured", "575 to 625 °C": "self-limited growth, with solid SiC favoured", "650 °C": "self-limited growth, with solid SiC favoured; the precursor by itself deposits more if its residues can form MoC"}, "°C": [100, 150, 200, 250, 300, 350, 400], "Mo in a cycle": [0, 0.0067, 0, 0, 0.018, 0.053, 0.3], "Si in a cycle": [0.0075, 0.013, 0, 0, 0.035, 0.11, 0.59], "Mo from the precursor alone, with no sink for its carbon": [0, 0.0086, 0.023, 0, 0.0084, 0.0091, 0.027], "Mo from the precursor alone, if its residues can form solids, and its carbon graphite, with no barrier": [0, 0.0093, 0.026, 0.013, 0.013, 0.017, 0.17], "still_changing_in_the_last_cycle": "125 to 150 and 275 to 300 °C", "earlier_cycles_that_did_grow_where_the_last_doesn't,_if_ten_or_more": {"150 °C": 11, "175 °C": 12, "225 °C": 11}, "C left in broken ligands by its first dose": [5.0, 5.0, 5.1, 4.3, 1.6, 2.1, 2.4], "at_375_°C_where_the_cycles_give_no_growth": {"left_on_each_nm2": {"Si*": 14, "N*": 5.2}, "most_limiting_step": "2 N* → N2*, in the dose and purge of SiH4. Its barrier on the bare face is 2.92 eV. Made ten times faster both ways, it raises the growth a few cycles later from 0.13 to 0.48, the most of 32 tried that pile up no residue. Over the last 20 of 200 more cycles the mean growth is 0.48 with that haste, and 0.13 without."}}, "RPBE": {"outcomes": {"50 to 650 °C": "no growth of MoSi2"}, "°C": [100, 150, 200, 250, 300, 350, 400], "Mo in a cycle": [0, 0, 0, 0, 0, 0, 0], "Si in a cycle": [0, 0, 0, 0, 0, 0, 0], "Mo from the precursor alone, with no sink for its carbon": [0, 0, 0, 0, 0, 0, 0], "Mo from the precursor alone, if its residues can form solids, and its carbon graphite, with no barrier": [0, 0, 0, 0, 0, 0, 0], "C left in broken ligands by its first dose": [0, 0, 0, 0, 0, 0, 0], "at_400_°C_where_the_cycles_give_no_growth": {"left_on_each_nm2": {"Si*": 14}}}, "rev-vdW-DF2, if every adsorbate crowds every other": {"50 °C": "no growth of MoSi2, with solid Si3N4 favoured", "75 to 100 °C": "no growth of MoSi2, with solid SiC favoured", "125 to 225 °C": "no growth of MoSi2, with solid Si3N4 favoured", "250 to 625 °C": "no growth of MoSi2", "650 °C": "no growth of MoSi2; the precursor by itself deposits more if its residues can form MoC"}}, "one_simulated_cycle": {"about": "Cycle 13 of rev-vdW-DF2's simulation at 400 °C, on each nm². Only the largest amounts are given.", "doses": [{"dose": "Mo((CH3)3CN)2(N(CH3)2)2", "gases_given_off_less_taken_up": {"H2(g)": 1.9, "CH3C(CH2)CH3(g)": 0.7, "HCN(g)": 0.61, "Mo((CH3)3CN)2(N(CH3)2)2(g)": -0.35, "N2(g)": 0.12, "CH3NCH2(g)": 0.098}, "left_after_its_purge": {"Si*": 14, "N*": 3.5, "C*": 0.49, "C2*": 0.055}, "change_in_solids": {"MoSi2(s)": 0.35}}, {"dose": "SiH4", "gases_given_off_less_taken_up": {"H2(g)": 1.4, "SiH4(g)": -0.7, "N2(g)": 0.16, "HCN(g)": 0.0071}, "left_after_its_purge": {"Si*": 15, "N*": 3.2, "C*": 0.34, "C2*": 0.13}, "change_in_solids": {}}, {"dose": "H2", "gases_given_off_less_taken_up": {"H2(g)": -0.84, "CH4(g)": 0.33, "C2H2(g)": 0.071, "N2(g)": 0.069, "C2H4(g)": 0.055, "HCN(g)": 0.0075}, "left_after_its_purge": {"Si*": 15, "N*": 3.1}, "change_in_solids": {}}]}, "simulated_window_up_to_400_°C": {"rev-vdW-DF2": "none", "r²SCAN+rVV10": "none", "optB88-vdW": "none", "RPBE": "none", "agreement": "No functional has one.", "rev-vdW-DF2, if every adsorbate crowds every other": "none", "self-limited growth, without the window's other conditions": {"rev-vdW-DF2": "375 to 400 °C", "r²SCAN+rVV10": "none", "optB88-vdW": "400 °C", "RPBE": "none"}}}